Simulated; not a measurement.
{"formula": "Ir2TaSi", "space_group": "Cmcm", "property": "optical response and colour of a metal", "method": {"name": "r²SCAN", "program": "dft", "known_error": "In our tests on 21 metals, its reflectance near 633 nm missed the measured one by 4 percentage points in the median, but by 19 to 28 in copper, TiN and AuAl₂, and in an earlier test by 38 in VN."}, "notes": ["The spectrum is that of independent particles, without local fields or spin–orbit coupling. The free electrons' damping isn't calculated, but taken as 0.1 eV. The transitions between bands are smeared by 0.1 eV, and their lifetimes, which would smooth peaks and dips, are left out.", "A reflectance is a flat surface's at normal incidence, and the colour is that of its mirror reflection in daylight. They and ε are means over polarisations. The film is free-standing and has that mean ε, and the sunlight is AM1.5G. The sphere is far smaller than the wavelength, and a value for a range is a mean over photon energy.", "The lowest plasmon is taken as the first energy at which ε₁ rises through zero with an ε₂ under 2, or under 5 if that zero is sharp. The strongest peak of energy loss can lie far higher. Over 8 eV ε₁ often grazes zero, so the plasmon can be many eV wide, and another zero could have counted. Its energy hasn't been tested against measurement."], "values": {"unscreened_plasma_energy_of_free_electrons_eV": 3.74, "least_unscreened_plasma_energy_over_polarisations_eV": 2.9, "polarisation_of_plasmon_and_onset": "along a", "lowest_plasmon_eV": 23.51, "interband_onset_eV": null, "reflectance_percent": {"450 nm": 51, "550 nm": 53, "633 nm": 55, "650 nm": 55}, "permittivity_at_633_nm": {"ε1": 14, "ε2": 29}, "interband_ε2": {"0.5 eV": 18, "0.75 eV": 19, "1 eV": 22, "1.25 eV": 22, "1.5 eV": 20, "2 eV": 28, "3 eV": 22, "5 eV": 10}, "colour_CIELAB": {"L*": 78, "a*": 1, "b*": 2, "C*": 2}, "sunlight_absorbed_by_an_opaque_piece_percent": 47, "daylight_through_a_10_nm_film_percent": 16, "width_of_hyperbolic_range_eV": 0.0, "absorption_of_a_small_sphere_in_water_um2_per_um3": {"400 to 700 nm": 8.9, "700 to 1350 nm": 3.5}, "mean_interband_ε2_from_800_to_2500_nm": 20}, "structure": {"cell": {"a": 3.696, "b": 9.38, "c": 6.786}, "sites": [["Ir", "8f", 0, 0.1376, 0.0433], ["Ta", "4c", 0, 0.4428, 0.25], ["Si", "4c", 0, 0.7244, 0.25]], "relaxed_in": "r²SCAN", "starting_structure": "a calculated one from the Alexandria database"}, "ground_state": {"method": "r²SCAN", "program": "dft", "energy_above_hull_meV_per_atom": 69, "magnetic_order": "none"}, "notes_on_the_results": {"notes": ["The free electrons' plasma energy is 3.74 eV (4.9 along a, 2.9 along b and 3.1 along c). The plasmon is given for light polarised along a, where the crystal conducts best. That polarisation's ε₁ first rises through zero at 0.93 eV, but with an ε₂ of 14 that is too damped to count as a plasmon. The lowest zero that is sharp, or has little loss, is the plasmon at 23.51 eV.", "Up to 8 eV, the mean ε₂ of the transitions between bands has a local peak of 28 at 2.0 eV. For light polarised along a, the ε₂ of the transitions between bands is already over 1 at 0.3 eV, the lowest energy that is looked at, so no onset is given. A clear window, in which it stays under 1 just above the plasmon, is looked for only where the plasmon lies under 5 eV.", "The absorption of a small sphere of it in water has no strong, clear peak between 0.5 and 5 eV, but rises to 49 μm² per μm³ by 5 eV. The sphere's plasmon needs ε₁ near −3.5 and a small ε₂.", "From 4.41 eV to 8 eV, the highest that is looked at, ε₁ is negative for one polarisation and positive for another, and that is the widest of several such stretches. But to count as hyperbolic it has to be larger in size than ε₂ in both, and no such range is 0.05 eV wide. Within that stretch it comes nearest at 5.19 eV, where ε is 0.10 + 12i along a, 1.4 + 9.4i along b and −1.4 + 9.2i along c."]}, "run_times": {"this_property": ["r²SCAN single point with independent-particle optics (8 atoms, 540 k-points, 270-point k-mesh for the optics, 119 bands, k·p interpolation between the k-points): 73 s on 4 vCPUs (AMD EPYC)."]}}